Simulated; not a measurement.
{"formula": "TcCl2F2", "space_group": "Immm", "property": "Bader charges", "method": {"name": "r²SCAN+rVV10, with Bader's analysis of the density", "program": "our DFT code", "known_error": "In our tests on over 100 crystals, our DFT code's and VASP's mean charges of an element differed by 0.01 e in the median, and by about 0.3 e at most, in perchlorates, where our DFT code's match a calculation with all the electrons."}, "notes": ["A Bader charge is not an oxidation state: in a salt it's usually smaller, and in an alloy it also counts how the atoms share the space.", "Our own script averages the atoms' charges, and gives any maximum of the density on a bond between two like atoms of a non-metal or metalloid to those atoms.", "The remaining notes are on the crystal's structure and ground state.", "Without a U, the gap in r²SCAN+rVV10 of a compound with moments on an open d shell can be several times too narrow.", "r²SCAN+rVV10 can choose the wrong magnetic order, or give one to a crystal that really has none."], "structure": {"cell": {"a": 6.461, "b": 7.347, "c": 7.294}, "sites": [["Tc", "4e", 0.2199, 0, 0], ["Cl", "4g", 0, 0.2526, 0], ["Cl", "4h", 0, 0.2852, 0.5], ["F", "8m", 0.2252, 0, 0.2601]], "relaxed_in": "r²SCAN+rVV10", "starting_structure": "a calculated one from the Alexandria database"}, "values": {"mean_charges_e": {"Tc": 1.91, "Cl": -0.34, "F": -0.62}, "mean_basin_volumes_Å3": {"Tc": 11.3, "Cl": 23.1, "F": 14.5}}, "ground_state": {"method": "r²SCAN+rVV10", "program": "our DFT code", "energy_above_hull_meV_per_atom": 63, "magnetic_order": "antiferromagnetic"}, "run_times": {"this_property": ["Our DFT code, r²SCAN+rVV10 single point with Bader charges (20 atoms, 256 k-points, spin-polarised): 37 s on 16 vCPUs (Intel Xeon)."]}}